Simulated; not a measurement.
{"formula": "Pt8Cu2Sn", "space_group": "C2/m", "property": "optical response and colour of a metal", "method": {"name": "r²SCAN", "program": "dft", "known_error": "In our tests on 21 metals, its reflectance near 633 nm missed the measured one by 4 percentage points in the median, but by 19 to 28 in copper, TiN and AuAl₂, and in an earlier test by 38 in VN."}, "notes": ["The spectrum is that of independent particles, without local fields or spin–orbit coupling. The free electrons' damping isn't calculated, but taken as 0.1 eV. The transitions between bands are smeared by 0.1 eV, and their lifetimes, which would smooth peaks and dips, are left out.", "A reflectance is a flat surface's at normal incidence, and the colour is that of its mirror reflection in daylight. They and ε are means over polarisations. The film is free-standing and has that mean ε, and the sunlight is AM1.5G. The sphere is far smaller than the wavelength, and a value for a range is a mean over photon energy.", "The lowest plasmon is taken as the first energy at which ε₁ rises through zero with an ε₂ under 2, or under 5 if that zero is sharp."], "values": {"unscreened_plasma_energy_of_free_electrons_eV": 3.39, "least_unscreened_plasma_energy_over_polarisations_eV": 3.23, "polarisation_of_plasmon_and_onset": "in the direction in which the crystal conducts best", "lowest_plasmon_eV": null, "interband_onset_eV": null, "reflectance_percent": {"450 nm": 61, "550 nm": 66, "633 nm": 69, "650 nm": 69}, "permittivity_at_633_nm": {"ε1": -14, "ε2": 26}, "interband_ε2": {"0.5 eV": 108, "0.75 eV": 83, "1 eV": 61, "1.25 eV": 51, "1.5 eV": 43, "2 eV": 25, "3 eV": 12, "5 eV": 5.8}, "plasmonic_quality_−ε1/ε2_at_633_nm": 0.52, "colour_CIELAB": {"L*": 85, "a*": 0, "b*": 5, "C*": 5}, "sunlight_absorbed_by_an_opaque_piece_percent": 32, "daylight_through_a_10_nm_film_percent": 19, "width_of_hyperbolic_range_eV": 0.0, "absorption_of_a_small_sphere_in_water_um2_per_um3": {"400 to 700 nm": 15, "700 to 1350 nm": 3.0}, "mean_interband_ε2_from_800_to_2500_nm": 66}, "structure": {"cell": {"a": 14.046, "b": 3.962, "c": 6.183, "beta": 105.55}, "sites": [["Pt", "4i", 0.0966, 0, 0.4557], ["Pt", "4i", 0.183, 0, 0.917], ["Pt", "4i", 0.357, 0, 0.8014], ["Pt", "4i", 0.4503, 0, 0.2769], ["Cu", "4i", 0.2729, 0, 0.3637], ["Sn", "2a", 0, 0, 0]], "relaxed_in": "r²SCAN", "starting_structure": "a calculated one from the Alexandria database"}, "ground_state": {"method": "r²SCAN", "program": "dft", "energy_above_hull_meV_per_atom": 56, "magnetic_order": "none"}, "notes_on_the_results": {"notes": ["The free electrons' plasma energy is 3.39 eV (3.6 at 5° from a, 3.3 nearly perpendicular to the ab plane and 3.2 along b). The plasmon is given for light polarised in the direction in which the crystal conducts best. That polarisation's ε₁ first rises through zero at 5.33 eV, but with an ε₂ of 5.5 that is too damped to count as a plasmon. That polarisation has no plasmon up to 24 eV.", "Up to 8 eV, the mean ε₂ of the transitions between bands has a local peak of 6.5 at 7.0 eV. For light polarised in the direction in which the crystal conducts best, the ε₂ of the transitions between bands is already over 1 at 0.3 eV, the lowest energy that is looked at, so no onset is given.", "At 633 nm, depending on the polarisation, the reflectance runs from 67 to 70%, a contrast of 3 points.", "The absorption of a small sphere of it in water has no strong, clear peak between 0.5 and 5 eV, but rises to 76 μm² per μm³ by 5 eV. The sphere's plasmon needs ε₁ near −3.5 and a small ε₂.", "From 7.45 eV to 7.69 eV, ε₁ is negative for one polarisation and positive for another, and that is the widest of several such stretches. But to count as hyperbolic it has to be larger in size than ε₂ in both, and no such range is 0.05 eV wide. Within that stretch it comes nearest at 7.54 eV, where ε is −0.25 + 6.2i at 21° from a and 0.23 + 5.9i at 37° from c."]}, "run_times": {"this_property": ["r²SCAN single point with independent-particle optics (11 atoms, 392 k-points, 196-point k-mesh for the optics, 190 bands, k·p interpolation between the k-points): 80 s on 16 vCPUs (Intel Xeon)."]}}